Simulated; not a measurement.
{"formula": "SrGeO3", "space_group": "Pm-3m", "property": "surface energy and band edges", "of": {"face": "(1 0 0)", "termination": "half a plane of SrO, with GeO2 at 1.90 Å beneath it as cut"}, "method": {"name": "r²SCAN on a slab, with HSE06 for the band edges that are marked so", "program": "dft", "known_error": "In our tests on ten faces, ionisation energies were on average 0.4 eV off in HSE06 and 0.8 in r²SCAN, and up to 1.1 and 1.7 too low (MgO), and seven faces' affinities 0.3 and 0.4 eV off on average, and up to 0.9 and 1.2; the surface energy is untested."}, "notes": ["The band edges are the crystal's own, and leave out the face's states in the gap.", "The cut leaves half of one plane on each side, and a face that ends in a whole plane can have very different values.", "The cut breaks 41.5 Sr–O (2.69 Å) and 6.9 Ge–O (1.90 Å) bonds per nm², for the two new faces together.", "The slab is bare and stoichiometric. A learned potential (PET-OMat) chose its cut and starting positions, from which r²SCAN relaxed it, with its middle held. A reconstruction may have been missed.", "The remaining notes are on the crystal's structure and ground state.", "The measured crystal that matches it was made under high pressure, and may be only metastable at normal pressure.", "A real form can lie above another if it is made at high pressure or temperature. DFT can also misrank two forms, as r²SCAN puts rutile above anatase, and hcp Co above bcc."], "caution": "Some of these results are doubtful; see the notes after them.", "values": {"surface_energy_J_per_m2": 1.44, "ionisation_energy_eV": 5.2, "electron_affinity_eV": 4.25, "ionisation_energy_hse06_eV": 6.07, "electron_affinity_hse06_eV": 4.06, "gap_at_face_eV": 0.36, "filled_surface_states_above_valence_top_eV": 0.59, "tensile_surface_stress_averaged_over_directions_N_per_m": -1.5, "outer_atoms_move_out_from_slab_middle_A": {"Sr": 0.05, "O": -0.21}}, "structure": {"cell": {"a": 3.803}, "sites": [["Sr", "1a", 0, 0, 0], ["Ge", "1b", 0.5, 0.5, 0.5], ["O", "3c", 0, 0.5, 0.5]], "relaxed_in": "r²SCAN", "starting_structure": "a measured one from the Crystallography Open Database", "slab": {"atoms": 60, "thickness_A": 22.8, "surface_cell": {"a": 3.8, "b": 7.61, "gamma": 90.0}}}, "ground_state": {"method": "r²SCAN", "program": "dft", "energy_above_hull_meV_per_atom": 84, "magnetic_order": "none"}, "notes_on_the_results": {"notes": ["Relaxing moves O atoms by up to 2.2 Å, so the values are of a face that has rearranged, and may no longer end as it was cut.", "Another cut of this face gives 1.28 J/m², as the mean of its two sides.", "The remaining notes are on the crystal's structure and ground state.", "The crystal lies 84 meV per atom above another structure of this formula, a measured one (COD 1530475) in space group P-1.", "At its size, the gap in r²SCAN is typically 20 to 40% too narrow, by our tests, and can be under half the real one."]}, "run_times": {"this_property": ["The learned potential PET-OMat, first guess at the structure, which DFT may not use (5 atoms): 12 s on 4 vCPUs (AMD EPYC).", "The learned potential PET-OMat, screening and relaxations of candidate slabs, 3 runs (at most 128 atoms): from 52 s (1 face) to 4.0 min (7 faces) on 16 vCPUs, summing to 6.2 min.", "r²SCAN relaxation in a fixed cell, 9 runs (cell with vacuum): from 10 s (20 atoms, 36 k-points, 5 steps) to 1.7 min (80 atoms, 15 k-points, 9 steps) on 16 vCPUs (AMD EPYC), summing to 6.7 min.", "r²SCAN single point, 10 runs: from 7 s (5 atoms, 576 k-points) to 70 s (35 atoms, 30 k-points, cell with vacuum) on 4 vCPUs, summing to 4.4 min.", "r²SCAN single point, 9 runs (cell with vacuum): from 12 s (20 atoms, 225 k-points) to 77 s (80 atoms, 24 k-points) on 16 vCPUs (AMD EPYC), summing to 6.0 min.", "r²SCAN single point with band energies, 4 runs (cell with vacuum): from 31 s (30 atoms, 225 k-points, bands at 23 k-points) to 3.0 min (80 atoms, 24 k-points, bands at 22 k-points) on 16 vCPUs (AMD EPYC), summing to 7.4 min.", "r²SCAN single point with band energies, 2 runs (5 atoms, bands at 1 k-point): 5 s (256 k-points) and 5 s (500 k-points) on 4 vCPUs (AMD EPYC).", "HSE06 single point (5 atoms, 256 k-points): 5 s on 16 vCPUs (AMD EPYC).", "HSE06 single point, 4 runs (cell with vacuum): from 81 s (20 atoms, 36 k-points) to 27 min (60 atoms, 9 k-points) on 16 vCPUs (AMD EPYC), summing to 40 min.", "Together these used 18 vCPU-hours.", "These runs were for 4 cuts of its faces together."]}}